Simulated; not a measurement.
{"formula": "MgCd7O8", "space_group": "P3m1", "property": "phonon spectrum", "method": {"name": "harmonic phonons by finite displacements in r²SCAN", "program": "The DFT code for the forces and phonopy 4.13 for the interpolation, with our own scripts for the force constants and sums", "known_error": "In our tests of r²SCAN on insulators without moments, the highest optical frequency at Γ, without any longitudinal shift, was typically 1.3% from the measured one (91 crystals) and the entropy at 298 K 1.2% (62), with nine in ten within about 6 and 4%, but one soft polar mode was 30% too low."}, "notes": ["The force constants are from frozen waves at 4 distinct wavevectors, on a superlattice that is at least 11 Å across.", "The LO–TO splitting is from Born charges and ε∞ found by perturbation theory with r²SCAN.", "The optical frequencies at Γ are without the shift of the longitudinal modes.", "The sums over the modes are given whether or not the crystal survives to each temperature, and leave out anharmonicity and thermal expansion.", "An instability between the calculated wavevectors could be missed, as could a weak one to a uniform strain.", "The Debye temperature is that of a Debye spectrum with the same mean frequency, and can lie far from the usual one, which rests on the sound waves.", "The dispersion's lines are in the reciprocal axes of the conventional cell, and run from Γ up to the wave that doubles the primitive cell. A point with * is interpolated, which is least sure for the lowest branches, and can make a real mode imaginary. At ζ = 0 the longitudinal modes have their shift for that direction.", "The remaining notes are on the crystal's structure and ground state.", "The gap of an oxide of Zn, Cd, In or tetravalent Sn in r²SCAN is often half the real one."], "structure": {"cell": {"a": 7.184, "c": 5.597}, "sites": [["Mg", "1a", 0, 0, 0], ["Cd", "1b", "1/3", "2/3", 0.4919], ["Cd", "3d", 0.5026, 0.4974, 0.9916], ["Cd", "3d", 0.8376, 0.1624, 0.498], ["O", "1a", 0, 0, 0.3512], ["O", "1b", "1/3", "2/3", 0.8873], ["O", "3d", 0.5019, 0.4981, 0.3877], ["O", "3d", 0.8464, 0.1536, 0.8947]], "relaxed_in": "r²SCAN", "starting_structure": "a calculated one, made by putting other elements into a structure from the Materials Project or the Crystallography Open Database and relaxing it with the learned potential PET-OMat"}, "values": {"has_imaginary_modes": false, "highest_frequency_cm-1": 543, "optical_frequencies_at_gamma_cm-1": [44, 50, 50, 62, 62, 80, 80, 84, 85, 98, 98, 113, 113, 135, 159, 171, 171, 176, 263, 265, 265, 328, 353, 353, 366, 366, 370, 384, 384, 385, 398, 398, 415, 415, 428, 437, 458, 458, 477, 477, 481, 491, 493, 493, 513], "highest_longitudinal_frequency_at_gamma_cm-1": 532, "frequencies_at_zone_boundary_cm-1": {"M": [35, 40, 48, 52, 73, 74, 78, 78, 84, 88, 104, 107, 107, 112, 114, 116, 127, 146, 158, 162, 166, 252, 260, 265, 325, 343, 350, 366, 384, 386, 397, 401, 407, 409, 414, 424, 437, 440, 447, 458, 459, 468, 473, 479, 494, 502, 512, 530], "A": [44, 44, 47, 47, 54, 55, 55, 61, 61, 66, 68, 68, 72, 85, 101, 101, 121, 149, 181, 185, 185, 268, 275, 275, 361, 361, 366, 366, 375, 376, 381, 381, 384, 384, 414, 414, 420, 424, 456, 461, 461, 479, 479, 484, 493, 493, 496, 543], "L": [48, 49, 55, 57, 59, 60, 62, 65, 70, 74, 80, 92, 93, 101, 113, 113, 145, 150, 164, 168, 176, 259, 264, 271, 350, 359, 362, 367, 374, 379, 381, 387, 398, 400, 403, 431, 439, 442, 456, 456, 465, 476, 479, 480, 488, 497, 511, 539]}, "dispersion_cm-1": {"(ζ, 0, 0)": {"ζ = 0": [0, 0, 0, 44, 50, 50, 62, 62, 80, 80, 84, 85, 98, 99, 113, 113, 135, 159, 171, 171, 176, 263, 265, 270, 328, 353, 353, 367, 370, 378, 384, 385, 397, 398, 413, 415, 428, 437, 445, 458, 466, 477, 481, 491, 491, 493, 513, 517], "ζ = 1/4*": [21, 26, 46, 60, 62, 67, 67, 70, 78, 84, 86, 89, 102, 108, 114, 117, 133, 153, 164, 167, 171, 261, 262, 265, 327, 347, 351, 365, 379, 386, 389, 394, 398, 404, 413, 421, 432, 435, 449, 457, 461, 474, 477, 484, 494, 499, 512, 524], "ζ = 1/2": [35, 40, 48, 52, 73, 74, 78, 78, 84, 88, 104, 107, 107, 112, 114, 116, 127, 146, 158, 162, 166, 252, 260, 265, 325, 343, 350, 366, 384, 386, 397, 401, 407, 409, 414, 424, 437, 440, 447, 458, 459, 468, 473, 479, 494, 502, 512, 530]}, "(ζ, ζ, 0)": {"ζ = 0": [0, 0, 0, 44, 50, 50, 62, 62, 80, 80, 84, 85, 98, 99, 113, 113, 135, 159, 171, 171, 176, 263, 265, 270, 328, 353, 353, 367, 370, 378, 384, 385, 397, 398, 413, 415, 428, 437, 445, 458, 466, 477, 481, 491, 491, 493, 513, 517], "ζ = 1/3*": [52, 52, 53, 57, 60, 62, 86, 86, 90, 92, 100, 104, 112, 113, 117, 118, 126, 137, 154, 163, 165, 253, 257, 265, 331, 331, 359, 373, 376, 388, 404, 405, 411, 412, 412, 416, 435, 439, 454, 455, 463, 464, 471, 476, 499, 502, 512, 527], "ζ = 1/2": [35, 40, 48, 52, 73, 74, 78, 78, 84, 88, 104, 107, 107, 112, 114, 116, 127, 146, 158, 162, 166, 252, 260, 265, 325, 343, 350, 366, 384, 386, 397, 401, 407, 409, 414, 424, 437, 440, 447, 458, 459, 468, 473, 479, 494, 502, 512, 530]}, "(0, 0, ζ)": {"ζ = 0": [0, 0, 0, 44, 50, 50, 62, 62, 80, 80, 84, 85, 98, 98, 113, 113, 135, 159, 171, 171, 176, 265, 265, 275, 353, 353, 367, 367, 370, 378, 384, 384, 398, 398, 415, 415, 423, 428, 449, 458, 458, 477, 477, 481, 492, 493, 493, 532], "ζ = 1/4*": [26, 26, 53, 56, 56, 60, 60, 62, 65, 65, 73, 80, 86, 86, 105, 105, 116, 164, 177, 179, 179, 270, 270, 271, 355, 355, 369, 369, 373, 377, 381, 381, 390, 390, 414, 414, 422, 426, 453, 460, 460, 478, 478, 483, 493, 493, 494, 537], "ζ = 1/2": [44, 44, 47, 47, 54, 55, 55, 61, 61, 66, 68, 68, 72, 85, 101, 101, 121, 149, 181, 185, 185, 268, 275, 275, 361, 361, 366, 366, 375, 376, 381, 381, 384, 384, 414, 414, 420, 424, 456, 461, 461, 479, 479, 484, 493, 493, 496, 543]}}, "density_of_states": {"bin_width_cm-1": 40, "percent_of_modes": [2, 18, 14, 5, 6, 0, 6, 0, 6, 13, 9, 12, 8, 2]}, "mean_frequency_cm-1": 273, "mean_frequency_by_element_cm-1": {"Mg": 334, "Cd": 120, "O": 398}, "debye_temperature_of_the_mean_frequency_K": 523, "widest_gap_cm-1": 67, "branch_groups": [{"branches": 21, "range_cm-1": [0, 185], "kinetic_energy_percent": {"Cd": 91}}, {"branches": 3, "range_cm-1": [252, 275], "kinetic_energy_percent": {"Mg": 51, "O": 30, "Cd": 19}}, {"branches": 24, "range_cm-1": [325, 543], "kinetic_energy_percent": {"O": 90}}], "zero_point_energy_meV_per_atom": 50.7, "vibrational_free_energy_meV_per_atom": {"50 K": 50, "100 K": 46, "200 K": 31, "298 K": 7, "600 K": -106, "1000 K": -313}, "vibrational_entropy_J_per_K_mol_atoms": {"50 K": 4.1, "100 K": 9.9, "200 K": 19.7, "298 K": 27.5, "600 K": 43.3, "1000 K": 55.6}, "isochoric_heat_capacity_J_per_K_mol_atoms": {"50 K": 6.3, "100 K": 10.9, "200 K": 17.6, "298 K": 20.9, "600 K": 23.8, "1000 K": 24.5}, "isochoric_specific_heat_at_298_K_J_per_g_K": 0.356, "mean_on_site_force_constant_N_per_m": {"Mg": 184, "Cd": 148, "O": 160}, "rms_displacement_along_one_axis_at_298_K_Å": {"Mg": 0.098, "Cd": 0.115, "O": 0.112}, "rms_displacement_along_one_axis_at_0_K_Å": {"Mg": 0.052, "Cd": 0.043, "O": 0.059}, "rms_displacement_by_axis_at_298_K_Å": {"Mg": {"c": 0.103, "perpendicular to c": 0.095}, "Cd": {"c": 0.125, "perpendicular to c": 0.11}, "O": {"c": 0.122, "perpendicular to c": 0.107}}}, "ground_state": {"method": "r²SCAN", "program": "dft", "energy_above_hull_meV_per_atom": 89, "magnetic_order": "none"}, "notes_on_the_results": {"notes": ["The zone's boundary is listed only where a wave doubles the cell. The softest mode there has 88% of its kinetic energy on Cd and 11% on O, and moves the atoms mostly perpendicular to c."]}, "run_times": {"this_property": ["r²SCAN single point, 93 runs: from 19 s (16 atoms, 216 k-points) to 87 s (32 atoms, 108 k-points) on 16 vCPUs (AMD EPYC), summing to 81 min.", "r²SCAN DFPT permittivity and Born charges with their ground state (16 atoms, 189 k-points, further k-points of its own for the field's response): 2.4 min on 16 vCPUs (AMD EPYC).", "phonopy, phonon spectrum and thermal properties from given force constants (16 atoms): 4 s on 4 vCPUs (AMD EPYC).", "phonopy, phonon density of states from given force constants (16 atoms): 3 s on 4 vCPUs (AMD EPYC).", "phonopy, phonon dispersion from given force constants (16 atoms): 2 s on 4 vCPUs (AMD EPYC).", "Together these used 22 vCPU-hours."]}}